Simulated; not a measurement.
{"formula": "MoAl5", "space_group": "P6_322", "property": "barrier to an atom's migration", "of": {"atom": "Al", "mechanism": "vacancy", "path": "the easiest that leads in all three directions"}, "method": {"name": "r²SCAN in a supercell, on paths from nudged elastic bands in the learned potential PET-MAD", "program": "The DFT code, with UPET 0.3.1 and ASE 3.30 for the paths", "known_error": "For vacancies in eight pure metals in our tests, plain r²SCAN missed measured barriers by 0.12 eV on average."}, "notes": ["The barrier is the least energy, above the lowest form of one isolated vacancy, at which the hops that were found join into one network in three directions. The energy to make the vacancy, its binding to other defects, and zero-point motion are left out.", "The supercell has 48 atoms and repeats every 8.8 Å, with the crystal's lattice held. The vacancy is neutral, since the crystal is a metal.", "The potential's own values and the size corrections come from structures that the learned potential PET-MAD relaxed and DFT didn't. The potential was trained on r²SCAN.", "Each energy has its own size correction, for the strain between the defect and its periodic copies, which the potential finds in a cell of 288 atoms.", "An element's sites are numbered in the order in which the structure lists them.", "Fixed settings of the search for hops, unless a run says otherwise: BFGS relaxes the defect's forms to 0.015 eV/Å or for 150 steps, whichever comes first. A band starts with 5 to 9 images between its ends, and has springs of 1 eV/Å² and the improved tangent. FIRE moves it to 0.3 eV/Å or for 25 steps, and then, with its top image climbing and looser limits for the others, to 0.04 eV/Å or for 80 steps. A band that passes a resting place is split there. A top image that hasn't settled is then moved on its own, by BFGS. A hop is given up if its ends relax to other places, if over 0.12 eV/Å is left on its top image, or if an atom jumps over 2.2 Å between images. In a larger cell BFGS relaxes each form and saddle to 0.01 eV/Å or for 110 steps, with a saddle kept from moving along its band. Any band still running 120 minutes into the search is stopped, and so is any relaxation at 180 minutes.", "Fixed settings of DFT's correction of a hop: it takes up to 10 quasi-Newton steps, which start from the potential's force constants and move no atom over 0.2 Å. They end once the next is predicted to change the energy by under 0.02 eV, or 0.06 after the last that is allowed, and that change is added. A saddle whose first forces reach 0.15 eV/Å (rms) is also tested by a step off it, if any step is left."], "caution": "Some of these results are doubtful; see the notes after them.", "structure": {"cell": {"a": 4.872, "c": 8.835}, "sites": [["Mo", "2c", "1/3", "2/3", 0.25], ["Al", "2b", 0, 0, 0.25], ["Al", "2d", "1/3", "2/3", 0.75], ["Al", "6g", 0.6626, 0, 0]], "relaxed_in": "r²SCAN", "starting_structure": "a measured one from the Crystallography Open Database"}, "values": {"barrier_in_all_three_directions_eV": 0.82, "hops_calculated_in_DFT": [{"between": "Al3 and Al1", "length_Å": 2.75, "direction": "in the ac plane", "saddle_above_the_lowest_form_eV": 0.82}, {"between": "Al3 and Al2", "length_Å": 2.74, "saddle_above_the_lowest_form_eV": 0.98}], "neighbours_of_the_moving_atom": {"at_the_limiting_saddle": "4 Al at 2.50 to 2.90 Å and 1 Mo at 2.58 Å", "nearest_other_atom_there": "Al at 3.04 Å", "nearest_Al_there_had_they_not_moved": "2.35 to 2.99 Å", "nearest_Al_when_it_is_on_its_lattice_site": "9 at 2.75 to 2.81 Å"}, "size_correction_in_the_barrier_eV": -0.05, "by_the_learned_potential_alone": {"barrier_in_all_three_directions_eV": 0.85, "energies_along_the_limiting_hop_without_size_correction_eV": [0.0, 0.2, 0.63, 0.9, 0.77, 0.46, 0.25], "limiting_hop_bows_by_Å": 0.1}}, "ground_state": {"method": "r²SCAN", "program": "dft", "energy_above_hull_meV_per_atom": 0, "magnetic_order": "none"}, "notes_on_the_results": {"notes": ["As the potential relaxes it, without DFT, the vacancy is lowest at Al3. It is 0.20 eV higher at Al1 and 0.25 eV higher at Al2.", "The path also needs 1 other kind of hop, with a lower saddle, which this calculation left to the potential. Only hops between Al's own sites were tried, though in an alloy a path through another element's may be lower.", "On the potential's vacancy and saddle, r²SCAN found forces of 0.13 eV/Å (rms). Relaxing them in r²SCAN moved atoms by up to 0.05 Å. That took 1 step for the vacancy and 1 step for the saddle.", "The easiest path, which crosses the crystal in the ab plane, takes 0.63 eV, by a calculation that rests partly on structures which only the potential relaxed.", "In the supercell the potential has 0.54 eV for the saddle that limits its own easiest path, and on the same structures, with no atom moved, a second potential, PET-OMat, has 0.70 eV.", "The search follows a limited number of forms and hops, and can miss a lower path. Of 7 candidate hops, 5 were followed to a saddle."]}, "run_times": {"this_property": ["The learned potential PET-MAD, relaxations and nudged elastic bands for a vacancy's hops (47 atoms, at least 5 paths, minima and saddles relaxed again with 287 atoms): 2.6 min on 16 vCPUs (AMD EPYC).", "The learned potential PET-MAD, finite-difference Hessian to precondition DFT's steps, 3 runs (47 atoms): 28 to 35 s each on 4 vCPUs (Intel Xeon), summing to 91 s.", "r²SCAN single point, 6 runs (47 atoms, 5×5×5 k-mesh): 47 to 78 s each on 16 vCPUs (AMD EPYC), summing to 6.3 min.", "Together these used 2.5 vCPU-hours."]}}